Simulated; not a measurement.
{"formula": "Ba4PtSn", "space_group": "C2/c", "property": "Mössbauer parameters", "of": {"nucleus": "119Sn"}, "method": {"name": "r²SCAN", "program": "dft", "known_error": "These runs use the DFT code's usual PAW data, as the ground state did."}, "notes": ["The parameters are for atoms at rest. Velocities are for the γ ray of 23.87 keV. The splitting has the sign of eQVzz, for the excited level's tabulated quadrupole moment Q of −132 mb (Stone, IAEA, INDC(NDS)-0833, 2021).", "The hyperfine field rests on the calculated magnetic order, leaves out its orbital and dipolar parts, and isn't given as a value. At Sb in Pd₂MnSb it was 15% too large (Phys. Rev. C 13, OSTI 7362589).", "The isomer shift is against CaSnO₃ or SnO₂, from the density at the nucleus by a straight line that is fitted to the measured shifts of 27 sites. How well it ranks similar crystals hasn't been tested.", "Spin–orbit coupling is left out, which can move the gradients at and beside Pt and Sn. In our tests it moved some heavy elements' by next to nothing, and Bi's in Bi₂Se₃ by over half.", "The gradients are those of the magnetic state, whose order, uneven filling of the orbitals or slight distortion can give a site a gradient or an asymmetry that the structure's symmetry forbids."], "caution": "The crystal's structure or ground state is in some doubt; see the notes after the results.", "structure": {"cell": {"a": 10.513, "b": 15.455, "c": 7.751, "beta": 124.56}, "sites": [["Ba", "8f", 0.116, 0.1781, 0.088], ["Ba", "8f", 0.2203, 0.4469, 0.2868], ["Pt", "4e", 0, 0.0021, 0.25], ["Sn", "4e", 0, 0.6343, 0.25]], "relaxed_in": "r²SCAN", "starting_structure": "a calculated one from the Alexandria database"}, "values": {"sites": {"Sn": {"isomer_shift_mm_per_s": 1.98, "quadrupole_splitting_mm_per_s": -0.74, "Vzz_1e21_V_per_m2": 8.68, "asymmetry": 0.4, "Vzz_axis": "at 69° to its shortest bond (to Ba)", "contact_hyperfine_field_T": null}}}, "ground_state": {"method": "r²SCAN", "program": "dft", "energy_above_hull_meV_per_atom": 103, "magnetic_order": "ferromagnetic", "kind_of_order_is_decided_in_this_method": false}, "notes_on_the_results": {"notes": ["At Sn the calculation gives a contact hyperfine field of +3.1 T, counted as positive along the crystal's net spin moment.", "The remaining notes are on the crystal's structure and ground state.", "The magnetic order is undecided, since no order with opposed spins was tried. DFT often gives a metal weak moments that the real one lacks, so this one's may not be real."]}, "run_times": {"this_property": ["r²SCAN single point with electric field gradients (12 atoms, 360 k-points, spin-polarised): 4.0 min on 16 vCPUs (Intel Xeon).", "r²SCAN single point with electric field gradients on a coarser k-mesh as a check (12 atoms, 192 k-points, spin-polarised): 1.9 min on 16 vCPUs (Intel Xeon).", "Together these used 95 vCPU-minutes."]}}